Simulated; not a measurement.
{"material": "amorphous Si₀.₆Ti₀.₄O₁.₇₁N₀.₁₉ on 4H-SiC", "family": "amorphous insulators on GaN and silicon carbide", "design": {"channel": "4H-SiC", "host": "Si", "guest": "Ti", "share": 0.4, "nitrogen": 0.1}, "what": "one cell of amorphous Si₀.₆Ti₀.₄O₁.₇₁N₀.₁₉", "formula": "Ti16N8O68Si24", "method": "Quenched from the melt with the learned potential PET-MAD, which also gave the vibrations, and relaxed with its cell in r²SCAN (our DFT code). The gap with vibrations is from one snapshot, so its difference from the gap at rest is noisy. A gap is at Γ. It passes over one filled level for every 20 anions, and up to as many empty ones that are spread over fewer than ten atoms. The optical permittivity is from r²SCAN in VASP.", "check_against_measurements": {"summary": "Barriers for holes were compared with 18 photoemission values from three groups, mostly of simple oxides on GaN. A change of insulator within one group's values was 0.63 eV off, against 1.03 eV for predicting no change, but among the metal oxides alone it was hardly better than predicting no change. Barriers for electrons failed the same check (1.6 eV off, no better than no change), and oxynitrides, the interface's own dipole and the other properties are unchecked.", "properties": {"barrier for holes": {"bar": "missed, with an error in a change of 0.63 eV, where 0.5 was allowed and predicting no change gives 1.03", "least_change_taken_as_resolved": "0.65 eV"}}, "failed": {"barrier for electrons": "an error in a change of 1.63 eV, against a bar of 0.50 and 1.60 for predicting no change"}}, "known_limit": "Against 12 measured cases on GaN and SiC, ten of this method's conduction edges were within about 0.8 eV, as often high as low. MgO's was about 3 eV too low, and that of an oxide of Al and Ti 1.5 eV too high. So a change in the barrier for electrons between insulators was no better than predicting none.", "caveats": ["By our own rule, a cell is partly crystallised if its cations' strongest Bragg peak is over half a perfect crystal's. Glassy ones have 0.15 to 0.4 of it, and some lie between.", "The hybrid's gaps of these glasses can miss those of real films by about 2 eV either way. Silica's is 9.9 eV against a measured 8.9 (Afanas'ev and Stesmans, 2000), and MgO's barriers on GaN are 2.3 eV for holes and 0.1 for electrons, against a measured 1.2 and 2.8 (Supardan and colleagues, 2019)."], "quench_ps": 13.8, "partly_crystallised": false, "density_g_cm3": 2.41, "optical_permittivity_zz": 2.87, "gap_ev": {"r2scan": 3.662, "hse06": 4.8, "dielectric_dependent_pbe0": 6.513, "dielectric_dependent_pbe0_with_vibrations": 6.173}, "cations": {"Si": {"anions_around": 4.0, "median_bond_angstrom": 1.631}, "Ti": {"anions_around": 4.562, "median_bond_angstrom": 1.842}}, "largest_force_left_ev_angstrom": 0.049, "structure_from_learned_potential": {"lattice_angstrom": [[12.165, 0.0, 0.0], [0.0, 12.165, 0.0], [0.0, 0.0, 12.165]], "sites_fractional": [["N", 0.369, 0.7783, 0.3267], ["O", 0.3222, 0.2638, 0.3966], ["O", 0.7896, 0.4181, 0.5887], ["O", 0.834, 0.1965, 0.7384], ["Si", 0.4637, 0.5521, 0.5687], ["Si", 0.7422, 0.9867, 0.8838], ["Si", 0.3334, 0.3802, 0.6795], ["Si", 0.0254, 0.5272, 0.0646], ["O", 0.5242, 0.01, 0.4115], ["O", 0.2221, 0.8683, 0.9276], ["O", 0.4267, 0.8465, 0.8517], ["Ti", 0.4877, 0.1213, 0.1161], ["O", 0.5325, 0.9482, 0.6407], ["O", 0.353, 0.7402, 0.0361], ["Si", 0.3192, 0.247, 0.2639], ["Ti", 0.3182, 0.149, 0.8712], ["Si", 0.4028, 0.6424, 0.3391], ["O", 0.2418, 0.3581, 0.5832], ["O", 0.4119, 0.6324, 0.6647], ["Si", 0.79, 0.0917, 0.6698], ["O", 0.262, 0.146, 0.5715], ["Si", 0.9825, 0.29, 0.1437], ["O", 0.7155, 0.0225, 0.7568], ["Si", 0.9185, 0.2884, 0.7859], ["O", 0.5081, 0.5797, 0.0825], ["O", 0.1202, 0.597, 0.1285], ["Si", 0.36, 0.1472, 0.6621], ["O", 0.6172, 0.9474, 0.9124], ["O", 0.648, 0.4393, 0.7441], ["O", 0.1136, 0.4379, 0.3388], ["O", 0.8905, 0.0127, 0.6344], ["O", 0.1142, 0.2454, 0.4446], ["O", 0.6689, 0.5003, 0.9609], ["Si", 0.0387, 0.334, 0.3791], ["O", 0.2902, 0.6846, 0.8378], ["O", 0.4377, 0.426, 0.608], ["N", 0.6017, 0.5726, 0.5683], ["O", 0.8179, 0.8762, 0.8848], ["O", 0.1672, 0.093, 0.9078], ["Si", 0.0354, 0.8922, 0.3677], ["Ti", 0.3291, 0.3931, 0.9179], ["Ti", 0.5486, 0.8971, 0.7831], ["O", 0.6441, 0.7121, 0.9701], ["Ti", 0.7375, 0.7523, 0.8601], ["N", 0.0607, 0.4027, 0.1191], ["O", 0.0456, 0.9149, 0.5001], ["O", 0.5889, 0.8384, 0.2669], ["N", 0.3131, 0.472, 0.7844], ["Ti", 0.8701, 0.5176, 0.9282], ["O", 0.9527, 0.756, 0.6593], ["Ti", 0.7636, 0.1794, 0.057], ["Si", 0.105, 0.2067, 0.9572], ["Ti", 0.4707, 0.9162, 0.3087], ["O", 0.0215, 0.5231, 0.9287], ["O", 0.6845, 0.2652, 0.9443], ["O", 0.7742, 0.8062, 0.5212], ["O", 0.1312, 0.7974, 0.3442], ["O", 0.2723, 0.3527, 0.2019], ["Ti", 0.656, 0.7298, 0.5886], ["Si", 0.5766, 0.5988, 0.9702], ["O", 0.854, 0.3866, 0.8485], ["Ti", 0.9851, 0.043, 0.1396], ["O", 0.486, 0.5941, 0.8692], ["Si", 0.3257, 0.788, 0.9143], ["O", 0.8918, 0.5486, 0.0764], ["O", 0.9124, 0.66, 0.4664], ["O", 0.9128, 0.8416, 0.3456], ["O", 0.8298, 0.6381, 0.8525], ["Ti", 0.1045, 0.9491, 0.9024], ["O", 0.7797, 0.6205, 0.6415], ["N", 0.0588, 0.0029, 0.2808], ["O", 0.9495, 0.3806, 0.4631], ["Ti", 0.5687, 0.0541, 0.5458], ["Si", 0.6993, 0.5023, 0.6388], ["O", 0.2224, 0.2774, 0.9456], ["O", 0.0148, 0.2405, 0.8659], ["Si", 0.2506, 0.8429, 0.3057], ["O", 0.9732, 0.534, 0.6239], ["N", 0.6389, 0.7775, 0.7392], ["O", 0.9802, 0.2727, 0.277], ["O", 0.2328, 0.9116, 0.1873], ["Si", 0.9237, 0.415, 0.5869], ["Si", 0.3772, 0.598, 0.7881], ["Ti", 0.3652, 0.6068, 0.0982], ["Si", 0.6122, 0.7309, 0.3419], ["Si", 0.2347, 0.2547, 0.4977], ["Si", 0.1986, 0.0213, 0.2636], ["O", 0.8027, 0.0822, 0.9488], ["O", 0.3491, 0.0523, 0.7574], ["O", 0.0637, 0.9312, 0.7609], ["O", 0.3009, 0.4973, 0.0216], ["Si", 0.909, 0.6467, 0.5998], ["O", 0.4522, 0.9957, 0.1858], ["O", 0.3252, 0.5782, 0.2461], ["Ti", 0.9874, 0.902, 0.6363], ["O", 0.8577, 0.2946, 0.0947], ["N", 0.0491, 0.1796, 0.0814], ["O", 0.5325, 0.6312, 0.3037], ["O", 0.4134, 0.13, 0.9791], ["O", 0.0129, 0.954, 0.0172], ["Si", 0.8362, 0.7557, 0.4126], ["O", 0.5713, 0.7657, 0.4667], ["O", 0.9777, 0.3317, 0.6746], ["O", 0.3942, 0.5818, 0.4577], ["O", 0.2698, 0.9671, 0.3686], ["Ti", 0.1751, 0.4675, 0.2073], ["O", 0.4745, 0.1571, 0.597], ["O", 0.7085, 0.1112, 0.5668], ["Ti", 0.6218, 0.3774, 0.8834], ["O", 0.4742, 0.3651, 0.9256], ["O", 0.2413, 0.1413, 0.2328], ["O", 0.8497, 0.0828, 0.1566], ["O", 0.4392, 0.2233, 0.2124], ["O", 0.6322, 0.1402, 0.1174], ["O", 0.7417, 0.7016, 0.3356], ["N", 0.3466, 0.258, 0.7522]]}, "structure_after_r2scan": {"lattice_angstrom": [[12.172, -0.315, -0.119], [-0.315, 12.496, 0.098], [-0.119, 0.098, 11.969]], "sites_fractional": [["N", 0.3571, 0.7745, 0.3291], ["O", 0.3119, 0.2587, 0.3945], ["O", 0.787, 0.4264, 0.578], ["O", 0.8395, 0.1934, 0.7387], ["Si", 0.4633, 0.5505, 0.569], ["Si", 0.743, 0.9801, 0.8884], ["Si", 0.3334, 0.3766, 0.6807], ["Si", 0.0344, 0.524, 0.0601], ["O", 0.5183, 0.0113, 0.4174], ["O", 0.2192, 0.8575, 0.9212], ["O", 0.4226, 0.8402, 0.8462], ["Ti", 0.4891, 0.1294, 0.125], ["O", 0.5274, 0.9492, 0.648], ["O", 0.3543, 0.7353, 0.0338], ["Si", 0.3202, 0.2441, 0.2607], ["Ti", 0.3186, 0.1505, 0.8749], ["Si", 0.3952, 0.6454, 0.3406], ["O", 0.2406, 0.3533, 0.5822], ["O", 0.4147, 0.6276, 0.6645], ["Si", 0.7922, 0.0891, 0.6714], ["O", 0.2545, 0.1458, 0.5725], ["Si", 0.986, 0.2889, 0.1377], ["O", 0.7186, 0.0168, 0.7593], ["Si", 0.9218, 0.291, 0.7825], ["O", 0.5107, 0.5755, 0.0862], ["O", 0.1306, 0.5903, 0.1288], ["Si", 0.3555, 0.1484, 0.6634], ["O", 0.6184, 0.9354, 0.9163], ["O", 0.6544, 0.4398, 0.7433], ["O", 0.1245, 0.4301, 0.3372], ["O", 0.8876, 0.0127, 0.634], ["O", 0.103, 0.245, 0.4501], ["O", 0.6668, 0.4973, 0.9621], ["Si", 0.0378, 0.3341, 0.3786], ["O", 0.2893, 0.6749, 0.8348], ["O", 0.4374, 0.4265, 0.6093], ["N", 0.6018, 0.5723, 0.5661], ["O", 0.8195, 0.8768, 0.8911], ["O", 0.1661, 0.0929, 0.9109], ["Si", 0.0353, 0.9008, 0.3717], ["Ti", 0.3319, 0.3931, 0.9228], ["Ti", 0.5508, 0.8861, 0.7846], ["O", 0.6498, 0.7044, 0.9724], ["Ti", 0.744, 0.7488, 0.8638], ["N", 0.066, 0.4007, 0.11], ["O", 0.047, 0.9246, 0.5058], ["O", 0.5745, 0.8508, 0.2726], ["N", 0.3127, 0.4661, 0.7849], ["Ti", 0.8788, 0.5176, 0.9199], ["O", 0.9581, 0.7568, 0.6569], ["Ti", 0.7627, 0.1781, 0.0569], ["Si", 0.1077, 0.2048, 0.9538], ["Ti", 0.4577, 0.9229, 0.3134], ["O", 0.0294, 0.5311, 0.9219], ["O", 0.682, 0.2646, 0.9446], ["O", 0.7792, 0.8091, 0.5263], ["O", 0.1222, 0.8046, 0.3522], ["O", 0.273, 0.345, 0.195], ["Ti", 0.6601, 0.7263, 0.5914], ["Si", 0.5792, 0.592, 0.9722], ["O", 0.8614, 0.384, 0.8478], ["Ti", 0.986, 0.0472, 0.1409], ["O", 0.4846, 0.5909, 0.872], ["Si", 0.3206, 0.7802, 0.9095], ["O", 0.9007, 0.5383, 0.0708], ["O", 0.905, 0.669, 0.4588], ["O", 0.9099, 0.8543, 0.3466], ["O", 0.8336, 0.6397, 0.8532], ["Ti", 0.1081, 0.9466, 0.9079], ["O", 0.7828, 0.6209, 0.64], ["N", 0.0673, 0.0066, 0.2822], ["O", 0.9493, 0.3873, 0.4547], ["Ti", 0.5636, 0.0564, 0.5534], ["Si", 0.7004, 0.5039, 0.6338], ["O", 0.2283, 0.274, 0.9444], ["O", 0.0223, 0.2446, 0.859], ["Si", 0.2431, 0.8387, 0.3059], ["O", 0.973, 0.5414, 0.6134], ["N", 0.6426, 0.7735, 0.7409], ["O", 0.9804, 0.2736, 0.2732], ["O", 0.226, 0.9061, 0.1842], ["Si", 0.9209, 0.4233, 0.578], ["Si", 0.3754, 0.5929, 0.7882], ["Ti", 0.3696, 0.6053, 0.097], ["Si", 0.6034, 0.745, 0.344], ["Si", 0.2272, 0.2519, 0.4982], ["Si", 0.2059, 0.016, 0.2584], ["O", 0.7971, 0.0801, 0.9529], ["O", 0.3413, 0.0565, 0.7623], ["O", 0.0566, 0.936, 0.7672], ["O", 0.3014, 0.495, 0.0227], ["Si", 0.9105, 0.6509, 0.5942], ["O", 0.4451, 0.004, 0.1892], ["O", 0.324, 0.5744, 0.2446], ["Ti", 0.9807, 0.9045, 0.6384], ["O", 0.8609, 0.2913, 0.0879], ["N", 0.0496, 0.1821, 0.0793], ["O", 0.5234, 0.6457, 0.3022], ["O", 0.416, 0.1355, 0.9851], ["O", 0.0175, 0.9566, 0.0222], ["Si", 0.8323, 0.7663, 0.4118], ["O", 0.571, 0.7679, 0.4742], ["O", 0.9725, 0.3421, 0.6683], ["O", 0.3907, 0.5794, 0.4576], ["O", 0.281, 0.9622, 0.3632], ["Ti", 0.1842, 0.4602, 0.2035], ["O", 0.4704, 0.1542, 0.5992], ["O", 0.7066, 0.1117, 0.5697], ["Ti", 0.6223, 0.3757, 0.8839], ["O", 0.4755, 0.3648, 0.9281], ["O", 0.2515, 0.1333, 0.222], ["O", 0.8539, 0.0849, 0.16], ["O", 0.4445, 0.2298, 0.2198], ["O", 0.635, 0.1429, 0.1287], ["O", 0.7319, 0.7214, 0.3321], ["N", 0.3488, 0.2567, 0.751]]}, "run_times": ["r²SCAN and HSE06 on the channel's crystal in our DFT code (8 atoms): 8 s on 16 vCPUs (Intel Xeon).", "melt, quench and vibrations of the glass with PET-MAD, 6 runs (116 atoms): 1,697 to 2,317 s each on 4 vCPUs (AMD EPYC, Intel Xeon).", "r²SCAN relaxation of the glass in our DFT code, 6 runs (116 atoms): 208 to 825 s each on 16 vCPUs (AMD EPYC, Intel Xeon).", "levels of the glass in our DFT code, once with HSE06 and twice with dielectric-dependent PBE0, 6 runs (116 atoms): 332 to 835 s each on 16 vCPUs (AMD EPYC, Intel Xeon).", "melt and quench of the insulator on the channel with PET-MAD, 10 runs (281 atoms): 696 to 1,962 s each on 16 vCPUs (AMD EPYC, Intel Xeon).", "r²SCAN relaxation of the stack in our DFT code, 10 runs (377 atoms): 299 to 570 s each on 16 vCPUs (Intel Xeon)."]}